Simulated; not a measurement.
{"formula": "CsK2AgBr4", "space_group": "Cmcm", "property": "band gap", "method": {"name": "HSE06, without phonons or spin–orbit coupling, but for the values that name the coupling", "program": "dft"}, "structure": {"cell": {"a": 4.621, "b": 15.647, "c": 15.827}, "sites": [["Cs", "4c", 0, 0.1139, 0.25], ["K", "8f", 0, 0.3698, 0.0535], ["Ag", "4c", 0, 0.8448, 0.25], ["Br", "4a", 0, 0, 0], ["Br", "4c", 0, 0.436, 0.25], ["Br", "8f", 0, 0.2641, 0.6191]], "relaxed_in": "r²SCAN+rVV10", "starting_structure": "a calculated one from the Alexandria database"}, "values": {"band_gap_eV": 4.32, "gap_type": "direct", "valence_top_at": "Γ", "conduction_bottom_at": "Γ", "least_direct_gap_eV": 4.32, "band_gap_with_spin_orbit_eV": 4.25}, "ground_state": {"method": "r²SCAN+rVV10", "program": "dft", "energy_above_hull_meV_per_atom": 18, "band_gap_eV": 3.49, "magnetic_order": "none"}, "notes_on_the_results": {"notes": ["The gap with spin–orbit coupling is HSE06's, less the 0.07 eV that the coupling takes from the gap in r²SCAN on this structure."], "on_the_method": {"known_error": "In our tests on ten ionic halides to which it gave 4 to 6 eV, HSE06 was 1.1 to 2.6 eV narrower than the measured band gap."}}, "run_times": {"this_property": ["HSE06 single point with band energies (16 atoms, 12 k-points, bands at 3 k-points): 19 s on 16 vCPUs (AMD EPYC).", "r²SCAN single point, 2 runs (16 atoms): 14 s (20 k-points) and 25 s (80 k-points) on 4 vCPUs.", "r²SCAN single point with band energies (16 atoms, 20 k-points, bands at 28 k-points): 9 s on 16 vCPUs (AMD EPYC).", "r²SCAN single point with band energies (16 atoms, 20 k-points, bands at 4 k-points): 14 s on 4 vCPUs (AMD EPYC).", "r²SCAN+SOC single point with band energies (16 atoms, 20 k-points, with a search for the band edges over many further k-points): 11 s on 16 vCPUs (AMD EPYC).", "Together these used 14 vCPU-minutes.", "Of these, the runs added for a study of the band edges with spin–orbit coupling (methods run: r²SCAN, r²SCAN+SOC) used 8.9 vCPU-minutes.", "A calculation may also rest on runs that weren't added for it."]}}